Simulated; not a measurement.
{"material": "amorphous Ge₃₆S₃₆Te₂₈", "family": "selector and phase-change alloys", "design": {"base": "Te", "second": "Ge", "second_percent": 36, "third": "S", "third_percent": 36, "fourth": null, "fourth_percent": 0}, "nominal_atomic_percent": {"Ge": 36.0, "S": 36.0, "Te": 28.0}, "method": "One cell of this glass, which learned potentials quenched from the melt and DFT then relaxed. One cell's values scatter about the glass's. The melts were cooled under a load, which was chosen to bring six trial glasses near their measured densities. So fast a quench leaves more disorder than a real glass has, and the composition may really crystallise or unmix. VASP then calculated the cells in r²SCAN+rVV10 at one k-point, without spin. A cell counts as relaxed if no force is over 0.15 eV/Å. A learned potential proposes how the ions follow a strain or a field, and directions in which it slides are pinned. That can leave one cell's modulus a fifth too high. The moduli are Voigt's averages, an upper bound. Neighbours are counted within 0.4 Å of the sum of their covalent radii but not across four-membered rings, and their means are over the atoms. The mean bond length averages each kind of bond's median. The formation energy is from the elements' crystals and molecules, whose runs had their own cutoff and k-meshes, with no correction. The electrons' responses are plain r²SCAN's. The spectrum is of independent electrons on a finer mesh, with the empty bands raised by HSE06's shift. Tauc's line is fitted where α is 100,000 to 400,000 per cm. The index is at 1550 nm, from that spectrum alone. The index leaves out the defects' absorption, below the Tauc gap or under 0.25 eV in r²SCAN. A nearly gapless cell's index can be a fifth from the others'.", "check_against_measurements": {"summary": "Against measurements on chalcogenide films and glasses, this method's mean error, and its root-mean-square error in a change, were: density 3% low and 4% (32 cases, and 1 with no value); Young's modulus 14% low and 20% (32 cases); index 7% high and 11% (18 cases); dielectric constant κ 4% high and 24% (8 cases, and 2 with no value); Tauc gap 22% low and 29% (27 cases). Over amorphous materials of all sorts, they were 1% high and 2% for 50 bond lengths, and 1% high and 13% for 53 coordination numbers. Between like materials the Tauc gap did no better than predicting no change. There were too few cases to judge dielectric constant κ. No formation energy or thermal conductivity was compared.", "properties": {"density": {"bar": "met", "least_change_taken_as_resolved": "10%"}, "Young's modulus": {"bar": "missed, with an error in a change of 20%, against a bar of 13% and 44% for predicting no change", "least_change_taken_as_resolved": "22%"}, "refractive index": {"bar": "missed, with an error in a change of 11%, against a bar of 3.5% and 22% for predicting no change", "least_change_taken_as_resolved": "13%"}, "mean bond length": {"bar": "missed, with an error in a change of 2.7% among films, against a bar of 2% and 22% for predicting no change", "least_change_taken_as_resolved": "4%"}, "mean coordination number": {"bar": "missed, with an error in a change of 13% (15% among films), against a bar of 10% and 69% for predicting no change", "least_change_taken_as_resolved": "17%"}}, "failed": {"Tauc gap, between like materials": "an error in a change of 29%, against a bar of 9% and 24% for predicting no change"}}, "atoms_in_the_cell": {"Ge": 36, "S": 36, "Te": 28}, "density_g_per_cm3": 4.094, "youngs_modulus_gpa": 20.674, "mean_coordination": 2.74, "mean_bond_length_angstrom": 2.428, "formation_energy_ev_per_atom": -0.117, "bulk_modulus_gpa": 15.414, "shear_modulus_gpa": 8.098, "failures": [], "structure_from_the_learned_potential": {"cubic_cell_side_angstrom": 14.355, "positions_angstrom": {"Ge": [[4.336, 14.271, 5.984], [12.874, 7.789, 7.615], [0.93, 13.668, 5.72], [0.819, 3.683, 10.272], [5.776, 5.919, 11.453], [13.298, 8.378, 14.276], [13.1, 11.8, 8.281], [14.198, 6.732, 10.037], [3.193, 7.512, 3.499], [8.466, 12.51, 12.712], [1.079, 12.934, 2.13], [10.552, 12.628, 9.937], [2.227, 10.127, 13.982], [12.689, 0.742, 10.89], [9.141, 8.807, 5.66], [10.255, 6.518, 9.579], [10.404, 2.871, 12.293], [10.281, 5.325, 13.088], [7.461, 3.566, 13.663], [9.835, 13.384, 1.458], [2.348, 1.524, 3.465], [5.199, 8.292, 9.211], [3.77, 13.885, 11.73], [6.179, 0.42, 14.146], [9.272, 4.381, 7.693], [10.257, 11.47, 2.992], [6.302, 6.828, 5.345], [7.792, 0.465, 4.338], [6.229, 3.197, 6.427], [12.59, 7.422, 3.774], [12.163, 10.496, 1.775], [0.017, 5.861, 4.619], [10.303, 0.279, 4.526], [2.601, 5.226, 12.736], [5.907, 10.214, 12.525], [1.84, 4.644, 1.945]], "S": [[14.299, 4.264, 3.045], [13.714, 8.873, 2.419], [4.393, 9.197, 13.697], [5.653, 2.543, 0.148], [10.691, 12.463, 4.944], [2.749, 12.849, 6.749], [4.466, 6.21, 9.658], [8.288, 6.257, 8.485], [2.078, 6.56, 5.219], [13.488, 13.665, 7.091], [5.315, 6.78, 3.318], [3.375, 3.482, 3.095], [8.454, 6.642, 4.865], [11.638, 8.553, 5.42], [7.397, 11.048, 13.996], [4.269, 13.691, 14.001], [4.034, 0.111, 3.77], [1.583, 3.875, 14.252], [7.877, 2.642, 7.871], [11.013, 8.443, 8.774], [0.098, 12.432, 4.072], [8.955, 11.376, 10.864], [2.814, 3.549, 11.261], [10.495, 7.098, 11.707], [4.697, 5.72, 13.406], [11.215, 9.382, 0.096], [1.007, 1.5, 5.265], [1.281, 0.769, 1.661], [7.236, 14.32, 12.178], [10.367, 13.111, 13.657], [2.273, 6.811, 1.589], [9.155, 2.216, 14.104], [10.964, 4.413, 9.182], [5.418, 5.257, 6.657], [13.556, 4.818, 11.245], [10.884, 11.58, 7.998]], "Te": [[0.175, 1.467, 9.189], [10.186, 0.862, 10.063], [7.154, 8.256, 11.128], [6.822, 2.821, 3.953], [1.617, 7.463, 11.88], [6.676, 13.151, 6.018], [12.454, 5.714, 0.305], [10.436, 4.117, 5.356], [8.123, 5.906, 0.212], [12.775, 1.877, 13.183], [11.509, 1.734, 6.283], [3.402, 10.075, 9.877], [13.709, 12.086, 0.4], [10.76, 6.182, 2.435], [2.908, 10.018, 4.074], [5.651, 8.955, 6.708], [7.222, 13.582, 1.992], [4.18, 2.002, 7.47], [8.452, 9.717, 3.161], [1.812, 12.192, 12.239], [11.249, 1.001, 2.252], [12.991, 12.407, 10.957], [3.366, 11.556, 1.79], [1.501, 5.263, 8.259], [5.379, 11.882, 10.522], [0.278, 9.909, 7.724], [7.233, 3.814, 11.084], [13.53, 4.63, 6.754]]}}, "structure_relaxed_by_dft": {"cubic_cell_side_angstrom": 14.386, "positions_angstrom": {"Ge": [[4.401, 14.285, 5.84], [12.576, 7.705, 7.459], [1.004, 13.583, 5.568], [0.814, 3.798, 10.39], [6.034, 6.284, 11.863], [13.45, 8.326, 0.141], [13.188, 11.763, 8.147], [13.969, 6.817, 10.305], [3.137, 7.399, 3.561], [8.597, 12.714, 12.573], [1.257, 12.762, 1.988], [10.637, 13.074, 9.563], [2.65, 9.8, 14.004], [12.74, 0.901, 10.978], [8.961, 8.896, 5.687], [10.174, 6.537, 9.616], [10.545, 2.825, 12.647], [10.251, 5.325, 13.138], [7.418, 3.483, 13.673], [9.999, 13.343, 1.378], [2.38, 1.43, 3.291], [5.215, 8.296, 9.271], [3.506, 13.908, 11.982], [6.208, 0.382, 14.214], [9.18, 4.391, 7.756], [10.288, 11.486, 3.023], [6.173, 6.785, 5.375], [7.834, 0.605, 4.219], [6.217, 3.179, 6.463], [12.497, 7.383, 3.909], [12.273, 10.507, 1.936], [14.323, 5.799, 4.792], [10.328, 0.39, 4.474], [2.612, 5.212, 12.929], [6.155, 10.376, 12.189], [1.67, 4.638, 1.984]], "S": [[14.157, 4.288, 3.104], [13.748, 8.872, 2.692], [4.768, 9.077, 13.275], [5.649, 2.474, 0.273], [10.533, 12.587, 4.972], [2.861, 12.794, 6.571], [4.506, 6.35, 10.001], [8.172, 6.224, 8.614], [2.042, 6.466, 5.29], [13.645, 13.653, 6.965], [5.207, 6.538, 3.345], [3.273, 3.465, 3.025], [8.353, 6.705, 4.899], [11.46, 8.684, 5.443], [7.563, 11.145, 13.765], [4.359, 13.567, 14.139], [4.127, 0.091, 3.615], [1.298, 3.947, 14.321], [7.839, 2.578, 7.91], [10.909, 8.485, 8.833], [0.232, 12.289, 3.928], [9.046, 11.826, 10.607], [2.756, 3.546, 11.423], [10.592, 7.054, 11.764], [4.606, 5.602, 13.709], [11.36, 9.374, 0.228], [1.036, 1.375, 5.079], [1.381, 0.575, 1.481], [7.234, 0.094, 12.221], [10.507, 13.182, 13.6], [2.105, 6.817, 1.679], [9.154, 2.214, 14.315], [10.945, 4.486, 9.167], [5.459, 5.242, 6.834], [13.483, 4.763, 11.375], [11.006, 11.49, 7.903]], "Te": [[0.252, 1.559, 9.279], [10.177, 1.341, 10.405], [7.447, 9.005, 10.363], [6.691, 2.902, 3.938], [1.573, 7.442, 12.009], [6.796, 13.274, 5.919], [12.36, 5.601, 0.414], [10.259, 4.254, 5.386], [8.101, 5.842, 0.224], [12.9, 1.856, 13.391], [11.464, 1.894, 6.26], [3.472, 10.287, 9.587], [13.898, 11.803, 0.321], [10.622, 6.293, 2.442], [3.096, 9.925, 4.116], [5.245, 8.846, 6.696], [7.368, 13.551, 1.927], [4.132, 1.924, 7.381], [8.403, 9.789, 3.144], [1.83, 11.892, 12.47], [11.478, 0.887, 2.238], [13.012, 12.615, 10.774], [3.611, 11.428, 1.832], [1.466, 5.557, 8.509], [5.266, 12.209, 10.478], [0.145, 9.672, 7.684], [7.123, 3.751, 11.181], [14.048, 4.232, 6.855]]}}, "run_times": ["melt and quench on a learned NEP in LAMMPS, and an anneal on PET-MAD-S 1.6, 6 runs (100 atoms): 1,160 to 1,231 s each on 4 vCPUs (AMD EPYC).", "r²SCAN+rVV10 relaxation in VASP, 6 runs (100 atoms): 561 to 2,562 s each on 16 vCPUs (AMD EPYC).", "r²SCAN response to a field in VASP, 4 runs (100 atoms): 1,311 to 2,131 s each on 16 vCPUs (AMD EPYC, Intel Xeon).", "r²SCAN+rVV10 force constants in VASP, 4 runs (100 atoms): 567 to 896 s each on 16 vCPUs (AMD EPYC, Intel Xeon).", "r²SCAN+rVV10 elastic constants in VASP, 6 runs (100 atoms): 937 to 2,068 s each on 16 vCPUs (AMD EPYC).", "HSE06 levels in VASP, 4 runs (100 atoms): 150 to 265 s each on 16 vCPUs (AMD EPYC, Intel Xeon).", "r²SCAN optical spectrum in VASP, 4 runs (100 atoms): 489 to 1,478 s each on 16 vCPUs (AMD EPYC)."]}